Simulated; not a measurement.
{"material": "amorphous SiO₂/largely crystalline HfO₂ with an oxide layer of 75% Ho and 25% Ge", "family": "dipole layers between amorphous silica and largely crystalline hafnia", "design": {"dopant": "Ho", "codopant": "Ge", "share": 25}, "added_cations_1e14_per_cm2": {"Ge": 1.81, "Ho": 5.44}, "method": "Learned potentials made this structure. NEP89 quenched the two films, and PET-MAD relaxed them, and then, with every mass set to 25 u, melted the middle of the stack at 5000 K, held it at 3200 K for 4.5 ps, cooled it to 1400 K in 9 ps and then to 100 K, and relaxed it. r²SCAN in our DFT code at 500 eV (PAW, Γ point, dipole correction) then relaxed it for up to 12 steps, towards 0.12 eV/Å. Atoms tagged 0 stayed where the potentials put them, and those tagged 2 moved as one body. The undoped stacks' and crystalline oxides' values were calculated beforehand in our DFT code, with the same PAW files. A threshold shift is the vacuum step of a blank, which is the same stack with a layer of HfO₂, less this stack's. The learned potential is poor for open 4f shells, so it melted Y in place of Ho, and only the DFT relaxation tells the two apart. There Ho is trivalent, with its 4f electrons held in the core, so their levels are left out of the gap.", "check_against_measurements": "This method missed its check: for six elements, differences between mean shifts were 0.32 V off, where 0.25 was allowed and predicting no change gives 0.44. That supports a large change's direction, and not its size. The other quantities are unchecked. No measured shift was compared for Ge. No measured shift was compared for Ho.", "limits": "There is no silicon channel, gate metal or fixed charge, and the layer was put at the interface by hand. The potentials have no explicit long-range electrostatics. PET-MAD's energies favour large dipoles more than r²SCAN's do, so it probably exaggerates differences between layers. The slab's free faces can set its gap. The melt's height is fixed by an assumed volume for each oxide, which the added thickness mostly repeats.", "note": "This is one small glass. Its step scatters from glass to glass by 0.6 to 1.2 V, depending on the layer, so only the mean of many is a prediction. A state's shares are as our DFT code divides it among the atoms, and another division would give other shares.", "caution": "Some of these results are doubtful; see the notes after them.", "zero_of_the_shifts": "The blank only adds HfO₂ to HfO₂, which should shift nothing, yet its vacuum step lies 0.26 ± 0.05 V from that of the stack with no layer, for an unknown cause. So the zero of these shifts is unsure by about that much, and those from the blank were mostly more negative than the measured ones.", "threshold_shift_of_all_cells_V": {"mean": -0.332, "standard_error": 0.077, "cells": 127, "mean_from_the_stack_with_no_layer": -0.067}, "r2SCAN": {"vacuum_step_hafnia_less_silica_eV": -2.641, "slab_gap_eV": 3.09, "highest_filled_state_shares": {"O": 0.96, "Si": 0.03, "Hf": 0.0, "Ho": 0.01, "Ge": 0.0}, "lowest_empty_state_shares": {"O": 0.39, "Si": 0.0, "Hf": 0.61, "Ho": 0.0, "Ge": 0.0}, "threshold_shift_V": 1.907, "largest_force_left_eV_per_angstrom": 0.112, "dopants": {"Ge": {"effective_coordination_number": 3.95, "oxygen_bond_angstrom": 1.758, "share_of_its_oxygens_on_Si": 0.14, "share_of_its_oxygens_on_Hf": 0.57}, "Ho": {"effective_coordination_number": 5.0, "oxygen_bond_angstrom": 2.215, "share_of_its_oxygens_on_Si": 0.44, "share_of_its_oxygens_on_Hf": 0.6}}, "Si_O_Si_bridges": 39, "oxygens_on_one_Si": 18, "O_O_bonds": 0}, "structure_from_the_learned_potentials": {"cell_angstrom": [10.5, 10.5, 29.0], "elements": "O O Si O O O O O O O Si O O O Si Si O O Si Si O O Si Si O O Si O Si Si O Si Si Si Si Si O Si Si O Si O Si O O O O O Si O O O O O O Si O O O O O O O Si O O Si O O O O O O Hf Hf Hf O O O Hf O O O O O Hf O O O Hf Hf Hf O O O Hf O O O O O Hf O O O O O O O Hf O O O O Hf O Hf O O Hf Hf O O O Hf O O O O O Hf O Hf Hf Hf Hf O Hf O O O Hf O Hf Ho Ge O O O Ho Ho O O O Ho O O Ho Ge O O O O O Ho", "tags": "101000101101001011110110100000111000111111111010111100001000001000010111221122212111221111121222212112122121221211111212211122222221111211122221111111111111111111111", "positions_angstrom": [[4.726, 0.765, 13.133], [10.096, 2.97, 5.957], [0.919, 9.928, 11.117], [10.276, 7.886, 8.08], [8.275, 9.634, 7.436], [0.673, 5.413, 7.198], [8.404, 4.95, 10.232], [6.567, 9.819, 5.291], [1.242, 6.368, 9.679], [0.43, 0.93, 11.644], [7.968, 6.648, 6.306], [6.359, 6.473, 10.544], [10.433, 0.871, 7.501], [6.603, 4.826, 8.298], [6.466, 7.203, 12.021], [10.237, 1.318, 5.946], [3.873, 9.249, 14.518], [7.534, 0.138, 16.861], [9.346, 1.418, 11.829], [1.651, 5.029, 10.538], [8.426, 7.992, 5.45], [3.469, 2.142, 11.084], [10.33, 2.344, 14.445], [3.906, 7.888, 7.856], [2.311, 9.701, 11.859], [9.047, 0.356, 5.322], [1.273, 0.52, 8.332], [5.052, 3.951, 6.476], [8.095, 9.594, 5.824], [8.754, 8.41, 8.388], [8.94, 2.362, 10.591], [3.084, 7.933, 15.05], [3.141, 2.655, 9.589], [2.573, 0.771, 5.792], [4.541, 2.48, 6.927], [5.128, 10.182, 5.957], [1.546, 8.426, 15.259], [7.63, 9.514, 15.685], [8.724, 9.049, 11.421], [8.415, 8.852, 9.861], [6.798, 5.036, 9.911], [5.255, 8.234, 12.1], [5.017, 10.39, 14.462], [2.744, 4.23, 9.643], [4.814, 0.936, 15.702], [2.347, 10.496, 7.228], [7.898, 7.982, 12.241], [4.578, 6.407, 7.707], [9.453, 3.774, 9.962], [0.342, 4.097, 10.727], [6.048, 3.843, 10.648], [8.404, 0.103, 11.793], [7.896, 7.128, 7.875], [5.435, 1.147, 6.639], [3.135, 2.264, 6.131], [9.962, 4.317, 6.919], [6.417, 6.135, 13.206], [4.354, 2.448, 8.533], [2.32, 7.533, 7.617], [6.473, 6.124, 5.948], [8.878, 5.3, 6.195], [1.109, 0.936, 5.111], [3.948, 8.317, 9.402], [0.96, 6.769, 8.092], [9.624, 3.639, 8.366], [4.681, 8.892, 6.842], [5.628, 5.337, 7.099], [1.832, 1.854, 9.045], [3.78, 10.468, 5.033], [10.33, 8.844, 11.614], [6.508, 9.742, 14.552], [0.974, 9.945, 9.503], [5.801, 5.679, 21.957], [7.056, 2.177, 23.538], [0.526, 9.914, 15.947], [5.621, 2.225, 19.832], [8.524, 5.681, 22.143], [5.801, 2.178, 21.956], [5.764, 0.428, 23.913], [4.9, 2.918, 15.504], [5.762, 7.434, 23.912], [7.669, 6.072, 18.596], [7.232, 7.986, 16.351], [4.263, 2.113, 18.304], [0.509, 3.93, 23.904], [9.64, 7.43, 22.431], [2.404, 8.847, 19.047], [9.816, 3.974, 20.384], [4.602, 3.993, 20.312], [3.756, 7.456, 18.405], [0.376, 2.228, 19.856], [7.058, 9.176, 23.538], [1.743, 0.717, 19.668], [3.276, 2.18, 22.152], [5.804, 9.174, 21.955], [9.638, 3.929, 22.43], [0.509, 0.429, 23.905], [5.043, 7.468, 20.194], [8.526, 9.178, 22.144], [4.556, 0.38, 20.338], [2.282, 6.13, 18.886], [4.388, 7.432, 22.442], [9.842, 7.455, 17.133], [8.205, 7.428, 23.961], [2.95, 3.93, 23.965], [4.805, 9.327, 18.245], [5.762, 3.932, 23.913], [3.631, 3.194, 13.643], [8.203, 3.93, 23.957], [1.8, 9.178, 23.538], [0.691, 0.904, 14.553], [0.508, 7.429, 23.905], [3.217, 6.72, 13.988], [0.947, 5.635, 15.264], [6.109, 5.427, 19.795], [6.988, 0.685, 19.692], [3.256, 0.28, 18.385], [0.552, 5.674, 21.948], [9.772, 0.318, 20.348], [1.802, 5.677, 23.537], [7.057, 5.68, 23.538], [6.23, 3.824, 16.673], [7.789, 8.774, 19.0], [6.987, 3.625, 19.387], [9.639, 0.43, 22.432], [3.273, 9.182, 22.152], [2.949, 0.43, 23.967], [3.274, 5.681, 22.151], [0.548, 2.177, 21.95], [8.205, 0.428, 23.96], [4.39, 0.43, 22.444], [2.106, 0.309, 16.861], [2.372, 4.804, 14.09], [0.629, 9.276, 19.787], [5.949, 9.373, 19.862], [4.39, 3.932, 22.441], [9.464, 2.067, 18.416], [8.59, 0.296, 18.517], [1.675, 3.652, 19.453], [0.55, 9.175, 21.95], [8.522, 2.179, 22.144], [1.802, 2.179, 23.536], [2.948, 7.43, 23.966], [0.537, 5.499, 19.706], [6.557, 5.623, 15.165], [8.191, 7.52, 17.794], [10.292, 7.416, 20.163], [9.208, 2.146, 13.245], [3.721, 7.437, 16.452], [5.39, 2.766, 12.267], [3.401, 7.79, 11.373], [6.142, 3.589, 14.139], [3.365, 4.213, 15.955], [2.282, 5.484, 11.956], [3.325, 4.202, 18.185], [9.618, 2.798, 15.778], [8.564, 5.41, 15.846], [8.351, 3.705, 17.387], [10.177, 5.881, 16.352], [4.906, 5.737, 18.281], [9.156, 9.521, 15.212], [10.281, 9.787, 17.978], [1.032, 3.247, 13.764], [10.281, 4.966, 17.874], [2.468, 1.376, 12.941]]}, "structure_after_r2SCAN": {"cell_angstrom": [10.5, 10.5, 29.0], "elements": "O O Si O O O O O O O Si O O O Si Si O O Si Si O O Si Si O O Si O Si Si O Si Si Si Si Si O Si Si O Si O Si O O O O O Si O O O O O O Si O O O O O O O Si O O Si O O O O O O Hf Hf Hf O O O Hf O O O O O Hf O O O Hf Hf Hf O O O Hf O O O O O Hf O O O O O O O Hf O O O O Hf O Hf O O Hf Hf O O O Hf O O O O O Hf O Hf Hf Hf Hf O Hf O O O Hf O Hf Ho Ge O O O Ho Ho O O O Ho O O Ho Ge O O O O O Ho", "tags": "101000101101001011110110100000111000111111111010111100001000001000010111221122212111221111121222212112122121221211111212211122222221111211122221111111111111111111111", "positions_angstrom": [[4.778, 0.75, 13.091], [10.096, 2.97, 5.957], [0.992, 9.926, 11.107], [10.276, 7.886, 8.08], [8.275, 9.634, 7.436], [0.673, 5.413, 7.198], [8.355, 4.897, 10.269], [6.567, 9.819, 5.291], [1.224, 6.373, 9.678], [0.522, 0.94, 11.618], [7.968, 6.648, 6.306], [6.462, 6.622, 10.417], [10.433, 0.871, 7.501], [6.603, 4.826, 8.298], [6.52, 7.275, 11.922], [10.237, 1.318, 5.946], [4.089, 9.195, 14.511], [7.783, 0.227, 16.713], [9.444, 1.424, 11.817], [1.642, 5.035, 10.509], [8.426, 7.992, 5.45], [3.504, 2.153, 11.051], [10.515, 2.394, 14.376], [3.906, 7.888, 7.856], [2.402, 9.72, 11.833], [9.047, 0.356, 5.322], [1.273, 0.52, 8.332], [5.052, 3.951, 6.476], [8.095, 9.594, 5.824], [8.754, 8.41, 8.388], [8.961, 2.34, 10.585], [3.198, 7.913, 14.916], [3.13, 2.662, 9.562], [2.573, 0.771, 5.792], [4.541, 2.48, 6.927], [5.128, 10.182, 5.957], [1.661, 8.442, 14.952], [7.818, 9.595, 15.532], [8.81, 9.052, 11.431], [8.481, 8.876, 9.872], [6.774, 5.116, 9.89], [5.339, 8.337, 12.029], [5.152, 10.388, 14.398], [2.714, 4.227, 9.606], [4.945, 0.92, 15.664], [2.347, 10.496, 7.228], [7.97, 7.987, 12.248], [4.578, 6.407, 7.707], [9.445, 3.771, 9.959], [0.324, 4.122, 10.736], [5.868, 4.064, 10.661], [8.506, 0.107, 11.824], [7.896, 7.128, 7.875], [5.435, 1.147, 6.639], [3.135, 2.264, 6.131], [9.962, 4.317, 6.919], [6.388, 6.121, 13.015], [4.354, 2.448, 8.533], [2.32, 7.533, 7.617], [6.473, 6.124, 5.948], [8.878, 5.3, 6.195], [1.109, 0.936, 5.111], [3.944, 8.317, 9.403], [0.96, 6.769, 8.092], [9.624, 3.639, 8.366], [4.681, 8.892, 6.842], [5.628, 5.337, 7.099], [1.817, 1.857, 9.048], [3.78, 10.468, 5.033], [10.413, 8.847, 11.634], [6.685, 9.855, 14.424], [1.004, 9.933, 9.497], [6.116, 5.765, 21.797], [7.371, 2.263, 23.378], [0.684, 9.881, 15.779], [5.868, 2.296, 19.66], [8.839, 5.767, 21.983], [6.117, 2.264, 21.796], [6.079, 0.514, 23.753], [5.109, 2.893, 15.357], [6.077, 7.52, 23.752], [7.93, 6.146, 18.42], [7.437, 8.089, 16.216], [4.508, 2.197, 18.135], [0.824, 4.016, 23.744], [9.956, 7.515, 22.271], [2.696, 8.933, 18.96], [10.087, 4.059, 20.235], [4.873, 4.073, 20.154], [3.994, 7.515, 18.28], [0.644, 2.312, 19.684], [7.373, 9.262, 23.378], [1.999, 0.815, 19.413], [3.592, 2.266, 21.992], [6.12, 9.26, 21.795], [9.954, 4.015, 22.27], [0.825, 0.515, 23.745], [5.327, 7.537, 20.055], [8.841, 9.264, 21.984], [4.822, 0.456, 20.174], [2.571, 6.191, 18.831], [4.703, 7.518, 22.282], [10.076, 7.554, 16.924], [8.521, 7.514, 23.801], [3.266, 4.016, 23.804], [5.072, 9.366, 18.069], [6.078, 4.018, 23.753], [3.843, 3.204, 13.535], [8.518, 4.015, 23.797], [2.116, 9.264, 23.378], [0.855, 0.946, 14.491], [0.824, 7.515, 23.745], [3.42, 6.727, 13.846], [1.218, 5.671, 15.152], [6.369, 5.512, 19.618], [7.241, 0.762, 19.531], [3.523, 0.33, 18.146], [0.867, 5.759, 21.788], [10.049, 0.405, 20.193], [2.117, 5.763, 23.377], [7.373, 5.765, 23.378], [6.494, 3.839, 16.462], [8.045, 8.849, 18.844], [7.224, 3.7, 19.196], [9.954, 0.516, 22.272], [3.589, 9.268, 21.992], [3.265, 0.516, 23.807], [3.59, 5.767, 21.991], [0.864, 2.263, 21.79], [8.52, 0.514, 23.8], [4.705, 0.516, 22.284], [2.329, 0.193, 16.679], [2.581, 4.81, 13.946], [0.901, 9.371, 19.617], [6.206, 9.449, 19.685], [4.706, 4.018, 22.281], [9.693, 2.167, 18.281], [8.84, 0.392, 18.357], [1.923, 3.731, 19.253], [0.866, 9.261, 21.79], [8.837, 2.264, 21.984], [2.118, 2.265, 23.376], [3.264, 7.516, 23.806], [0.8, 5.585, 19.551], [6.887, 5.404, 14.845], [8.424, 7.606, 17.609], [10.558, 7.508, 20.015], [9.362, 2.197, 13.215], [3.657, 7.426, 16.384], [5.489, 2.683, 12.102], [3.482, 7.812, 11.371], [6.378, 3.45, 13.937], [3.62, 4.21, 15.84], [2.325, 5.482, 11.91], [3.595, 4.281, 18.031], [9.842, 2.902, 15.707], [8.827, 5.471, 15.678], [8.6, 3.83, 17.296], [10.425, 5.96, 16.187], [5.173, 5.814, 18.111], [9.327, 9.58, 15.016], [10.507, 9.844, 17.83], [1.232, 3.254, 13.675], [10.514, 5.094, 17.739], [2.587, 1.384, 12.877]]}, "notes_on_the_results": {"known_limit": "Where our DFT code holds a lanthanide's 4f shell in the core, it uses pslibrary's PAW files with an added f projector. That projector was set by agreement with VASP, so a repeat in VASP isn't wholly independent. "}, "run_times": ["melt and quench of 2 cells with the learned potential PET-MAD, 64 runs (165 atoms): 2,125 to 6,753 s each on 4 vCPUs (AMD EPYC, Intel Xeon).", "r²SCAN relaxation in our DFT code, 128 runs (165 atoms): 125 to 867 s each on 16 vCPUs (AMD EPYC, Intel Xeon).", "HSE06 single point in our DFT code, 4 runs (165 atoms): 452 to 1,089 s each on 16 vCPUs (AMD EPYC, Intel Xeon)."]}